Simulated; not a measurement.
{"series": "A free film of a compound in the phase polar orthorhombic (Pca2₁) with (001) faces, 2 layers of cations thick, at its crystal's own lattice, with 2 × (H2O taken up) on each face of the cell", "what_changes": "the compound", "about": "These values are gathered from the members' own records, and the series may have further members that aren't given here. A pair of members is compared in the methods that have both. The methods disagree on it if two put it in opposite orders, each by more than any stated margin, and it's otherwise too close to tell if one is within that margin. Signs are counted likewise. A percentage is null where the mean size is within the margin. Agreement between methods doesn't show that they're right.", "quantities": [{"quantity": "the film's energy over the compound's usual crystal, against free H2O at 0 K, in meV per cation", "methods_and_checks": ["Single points, in VASP unless another code is named, on r²SCAN+rVV10 structures that the learned potential PET-MAD searched, at 0 K with static nuclei. One-shot HSE06 is HSE06's energy and levels on r²SCAN+rVV10's orbitals, without self-consistency. r²SCAN+rVV10's adsorption energies of water, with no vibrations, against 10 heats measured on oxides' powders: 39% off on average (our mark is 25%), and 10 are too large in size; the changes between them are 59% off (mark 50%), and 26 of 33 go the right way. This missed our marks. r²SCAN+rVV10's adsorption energies of water and ammonia, with no vibrations, against 6 from thermal desorption off single faces of TiO2 and MgO: 24% off on average (our mark is 25%), and 5 are too large in size; the changes between them are 40% off (mark 50%), and 6 of 6 go the right way. This met our marks. r²SCAN+rVV10's surface energies with water, against 7 measured on powders: 62% off on average (our mark is 25%), and 0 are too large in size; the changes between them are 92% off (mark 50%), and 13 of 17 go the right way. This missed our marks. A search with twice the effort, from another seed, found a lower form, by over 0.02 J/m², in 3 of 34 films with an ending or moved ions that keep their phase. The largest gain was 0.09 J/m², or 8% of their mean surface energy. The records give the forms so found, but a film with no such start may have missed as much."], "members": [{"member": "HfO2", "note": "A film that we count as having left this phase is 0.13 J/m² lower in r²SCAN+rVV10. Its faces have over 11 μC/cm² of uncancelled charge. Any faces with which it leaves its phase are passed over, so its faces needn't be those that it has at other thicknesses. Its polar shift is only rough, and can be off by up to 40% of the crystal's. It's taken from its middle cations' bonded anions alone, as the film is too thin or too rearranged for their whole cages.", "r²SCAN+rVV10": 1.9, "r²SCAN": -6.4, "PBEsol": -49.4, "LDA": -335.8, "one-shot HSE06": 116.4, "HSE06": 112.6}, {"member": "ZrO2", "note": "A film that we count as having left this phase is 0.11 J/m² lower in r²SCAN+rVV10. Its faces have over 11 μC/cm² of uncancelled charge. Any faces with which it leaves its phase are passed over, so its faces needn't be those that it has at other thicknesses. Its polar shift is only rough, and can be off by up to 40% of the crystal's. It's taken from its middle cations' bonded anions alone, as the film is too thin or too rearranged for their whole cages.", "r²SCAN+rVV10": -42.1, "r²SCAN": -45.5, "PBEsol": -72.5, "LDA": -357.3, "one-shot HSE06": 86.2, "HSE06": 81.1}, {"member": "Hf0.5Zr0.5O2", "note": "A film that we count as having left this phase is 0.13 J/m² lower in r²SCAN+rVV10. Its faces have over 11 μC/cm² of uncancelled charge. Any faces with which it leaves its phase are passed over, so its faces needn't be those that it has at other thicknesses. Its polar shift is only rough, and can be off by up to 40% of the crystal's. It's taken from its middle cations' bonded anions alone, as the film is too thin or too rearranged for their whole cages.", "r²SCAN+rVV10": -18.4, "r²SCAN": -24.4, "PBEsol": -59.5, "LDA": -344.9, "one-shot HSE06": 101.7, "HSE06": 97.5}], "agreement": {"margin": 3.0, "all methods": {"on_each_member's_sign": {"agree": 0, "disagree": 3}, "on_each_pair's_order": {"agree": 3, "disagree": 0}}, "r²SCAN against r²SCAN+rVV10": {"on_each_member's_sign": {"agree": 2, "disagree": 0, "too_close_to_tell": 1}, "on_each_pair's_order": {"agree": 3, "disagree": 0}, "mean_difference": -5.9, "mean_absolute_difference_as_percent_of_the_mean_size": 28.4, "mean_absolute_difference_in_changes_between_members_as_percent_of_their_mean_size": 11.1}, "PBEsol against r²SCAN+rVV10": {"on_each_member's_sign": {"agree": 2, "disagree": 0, "too_close_to_tell": 1}, "on_each_pair's_order": {"agree": 3, "disagree": 0}, "mean_difference": -40.9, "mean_absolute_difference_as_percent_of_the_mean_size": 196.8, "mean_absolute_difference_in_changes_between_members_as_percent_of_their_mean_size": 47.5}, "LDA against r²SCAN+rVV10": {"on_each_member's_sign": {"agree": 2, "disagree": 0, "too_close_to_tell": 1}, "on_each_pair's_order": {"agree": 3, "disagree": 0}, "mean_difference": -326.0, "mean_absolute_difference_as_percent_of_the_mean_size": 1569.6, "mean_absolute_difference_in_changes_between_members_as_percent_of_their_mean_size": 51.1}, "one-shot HSE06 against r²SCAN+rVV10": {"on_each_member's_sign": {"agree": 0, "disagree": 2, "too_close_to_tell": 1}, "on_each_pair's_order": {"agree": 3, "disagree": 0}, "mean_difference": 121.0, "mean_absolute_difference_as_percent_of_the_mean_size": 581.6, "mean_absolute_difference_in_changes_between_members_as_percent_of_their_mean_size": 31.4}, "HSE06 against r²SCAN+rVV10": {"on_each_member's_sign": {"agree": 0, "disagree": 2, "too_close_to_tell": 1}, "on_each_pair's_order": {"agree": 3, "disagree": 0}, "mean_difference": 117.0, "mean_absolute_difference_as_percent_of_the_mean_size": 560.6, "mean_absolute_difference_in_changes_between_members_as_percent_of_their_mean_size": 28.4}}}, {"quantity": "the film's gap, in eV", "methods_and_checks": ["Single points, in VASP unless another code is named, on r²SCAN+rVV10 structures that the learned potential PET-MAD searched, at 0 K with static nuclei. One-shot HSE06 is HSE06's energy and levels on r²SCAN+rVV10's orbitals, without self-consistency. The crystals' ionisation energies in HSE06, one-shot or self-consistent, against 9 from photoemission on oxides and GaN: 7% off on average (our mark is 10%), and 3 are too large in size; the changes between them are 71% off (mark 50%), and 24 of 27 go the right way. This missed our marks. A search with twice the effort, from another seed, found a lower form, by over 0.02 J/m², in 3 of 34 films with an ending or moved ions that keep their phase. The largest gain was 0.09 J/m², or 8% of their mean surface energy. The records give the forms so found, but a film with no such start may have missed as much. With hydrogen on the faces, the levels depend on which of several nearly tied arrangements is lowest. In 33 of our first 94 watered films with several forms, those within 0.1 eV of each other differed by over 0.5 eV in the vacuum's step, and by up to 1.9 eV, or 30% of an ionisation energy. One-shot gaps are wider than self-consistent ones by 10% in TiO2, 32% in CeO2, and within 5% of them in our other compounds that had both."], "members": [{"member": "HfO2", "note": "A film that we count as having left this phase is 0.13 J/m² lower in r²SCAN+rVV10. Its faces have over 11 μC/cm² of uncancelled charge. Any faces with which it leaves its phase are passed over, so its faces needn't be those that it has at other thicknesses. Its polar shift is only rough, and can be off by up to 40% of the crystal's. It's taken from its middle cations' bonded anions alone, as the film is too thin or too rearranged for their whole cages.", "r²SCAN+rVV10": 4.65, "one-shot HSE06": 5.43, "HSE06": 5.34}, {"member": "ZrO2", "note": "A film that we count as having left this phase is 0.11 J/m² lower in r²SCAN+rVV10. Its faces have over 11 μC/cm² of uncancelled charge. Any faces with which it leaves its phase are passed over, so its faces needn't be those that it has at other thicknesses. Its polar shift is only rough, and can be off by up to 40% of the crystal's. It's taken from its middle cations' bonded anions alone, as the film is too thin or too rearranged for their whole cages.", "r²SCAN+rVV10": 4.44, "one-shot HSE06": 5.7, "HSE06": 5.56}, {"member": "Hf0.5Zr0.5O2", "note": "A film that we count as having left this phase is 0.13 J/m² lower in r²SCAN+rVV10. Its faces have over 11 μC/cm² of uncancelled charge. Any faces with which it leaves its phase are passed over, so its faces needn't be those that it has at other thicknesses. Its polar shift is only rough, and can be off by up to 40% of the crystal's. It's taken from its middle cations' bonded anions alone, as the film is too thin or too rearranged for their whole cages.", "r²SCAN+rVV10": 4.53, "one-shot HSE06": 5.54, "HSE06": 5.43}], "agreement": {"margin": 0.05, "all methods": {"on_each_member's_sign": {"agree": 3, "disagree": 0}, "on_each_pair's_order": {"agree": 0, "disagree": 3}}, "one-shot HSE06 against r²SCAN+rVV10": {"on_each_member's_sign": {"agree": 3, "disagree": 0}, "on_each_pair's_order": {"agree": 0, "disagree": 3}, "mean_difference": 1.02, "mean_absolute_difference_as_percent_of_the_mean_size": 22.4, "mean_absolute_difference_in_changes_between_members_as_percent_of_their_mean_size": 228.6}, "HSE06 against r²SCAN+rVV10": {"on_each_member's_sign": {"agree": 3, "disagree": 0}, "on_each_pair's_order": {"agree": 0, "disagree": 3}, "mean_difference": 0.903, "mean_absolute_difference_as_percent_of_the_mean_size": 19.9, "mean_absolute_difference_in_changes_between_members_as_percent_of_their_mean_size": 204.8}}}, {"quantity": "the vacuum's level beside the polarisation's negative face, over that beside its positive one, in eV", "methods_and_checks": ["Single points, in VASP unless another code is named, on r²SCAN+rVV10 structures that the learned potential PET-MAD searched, at 0 K with static nuclei. One-shot HSE06 is HSE06's energy and levels on r²SCAN+rVV10's orbitals, without self-consistency. It hasn't been checked against measurements. A search with twice the effort, from another seed, found a lower form, by over 0.02 J/m², in 3 of 34 films with an ending or moved ions that keep their phase. The largest gain was 0.09 J/m², or 8% of their mean surface energy. The records give the forms so found, but a film with no such start may have missed as much. With hydrogen on the faces, the levels depend on which of several nearly tied arrangements is lowest. In 33 of our first 94 watered films with several forms, those within 0.1 eV of each other differed by over 0.5 eV in the vacuum's step, and by up to 1.9 eV, or 30% of an ionisation energy."], "members": [{"member": "HfO2", "note": "A film that we count as having left this phase is 0.13 J/m² lower in r²SCAN+rVV10. Its faces have over 11 μC/cm² of uncancelled charge. Any faces with which it leaves its phase are passed over, so its faces needn't be those that it has at other thicknesses. Its polar shift is only rough, and can be off by up to 40% of the crystal's. It's taken from its middle cations' bonded anions alone, as the film is too thin or too rearranged for their whole cages.", "r²SCAN+rVV10": 0.39, "r²SCAN": 0.39, "PBEsol": 0.32, "LDA": 0.31}, {"member": "ZrO2", "note": "A film that we count as having left this phase is 0.11 J/m² lower in r²SCAN+rVV10. Its faces have over 11 μC/cm² of uncancelled charge. Any faces with which it leaves its phase are passed over, so its faces needn't be those that it has at other thicknesses. Its polar shift is only rough, and can be off by up to 40% of the crystal's. It's taken from its middle cations' bonded anions alone, as the film is too thin or too rearranged for their whole cages.", "r²SCAN+rVV10": 0.26, "r²SCAN": 0.26, "PBEsol": 0.2, "LDA": 0.2}, {"member": "Hf0.5Zr0.5O2", "note": "A film that we count as having left this phase is 0.13 J/m² lower in r²SCAN+rVV10. Its faces have over 11 μC/cm² of uncancelled charge. Any faces with which it leaves its phase are passed over, so its faces needn't be those that it has at other thicknesses. Its polar shift is only rough, and can be off by up to 40% of the crystal's. It's taken from its middle cations' bonded anions alone, as the film is too thin or too rearranged for their whole cages.", "r²SCAN+rVV10": 0.33, "r²SCAN": 0.33, "PBEsol": 0.26, "LDA": 0.26}], "agreement": {"margin": 0.05, "all methods": {"on_each_member's_sign": {"agree": 3, "disagree": 0}, "on_each_pair's_order": {"agree": 2, "disagree": 0, "too_close_to_tell": 1}}, "r²SCAN against r²SCAN+rVV10": {"on_each_member's_sign": {"agree": 3, "disagree": 0}, "on_each_pair's_order": {"agree": 3, "disagree": 0}, "mean_difference": 0.0, "mean_absolute_difference_as_percent_of_the_mean_size": 0.0, "mean_absolute_difference_in_changes_between_members_as_percent_of_their_mean_size": 0.0}, "PBEsol against r²SCAN+rVV10": {"on_each_member's_sign": {"agree": 3, "disagree": 0}, "on_each_pair's_order": {"agree": 3, "disagree": 0}, "mean_difference": -0.0667, "mean_absolute_difference_as_percent_of_the_mean_size": 20.4, "mean_absolute_difference_in_changes_between_members_as_percent_of_their_mean_size": 7.7}, "LDA against r²SCAN+rVV10": {"on_each_member's_sign": {"agree": 3, "disagree": 0}, "on_each_pair's_order": {"agree": 2, "disagree": 0, "too_close_to_tell": 1}, "mean_difference": -0.07, "mean_absolute_difference_as_percent_of_the_mean_size": 21.4, "mean_absolute_difference_in_changes_between_members_as_percent_of_their_mean_size": 15.4}}}, {"quantity": "the polar shift in the film's middle, as a percentage of the crystal's", "methods_and_checks": ["Single points, in VASP unless another code is named, on r²SCAN+rVV10 structures that the learned potential PET-MAD searched, at 0 K with static nuclei. One-shot HSE06 is HSE06's energy and levels on r²SCAN+rVV10's orbitals, without self-consistency. It hasn't been checked against measurements. A search with twice the effort, from another seed, found a lower form, by over 0.02 J/m², in 3 of 34 films with an ending or moved ions that keep their phase. The largest gain was 0.09 J/m², or 8% of their mean surface energy. The records give the forms so found, but a film with no such start may have missed as much. With hydrogen on the faces, the levels depend on which of several nearly tied arrangements is lowest. In 33 of our first 94 watered films with several forms, those within 0.1 eV of each other differed by over 0.5 eV in the vacuum's step, and by up to 1.9 eV, or 30% of an ionisation energy."], "members": [{"member": "HfO2", "note": "A film that we count as having left this phase is 0.13 J/m² lower in r²SCAN+rVV10. Its faces have over 11 μC/cm² of uncancelled charge. Any faces with which it leaves its phase are passed over, so its faces needn't be those that it has at other thicknesses. Its polar shift is only rough, and can be off by up to 40% of the crystal's. It's taken from its middle cations' bonded anions alone, as the film is too thin or too rearranged for their whole cages."}, {"member": "ZrO2", "note": "A film that we count as having left this phase is 0.11 J/m² lower in r²SCAN+rVV10. Its faces have over 11 μC/cm² of uncancelled charge. Any faces with which it leaves its phase are passed over, so its faces needn't be those that it has at other thicknesses. Its polar shift is only rough, and can be off by up to 40% of the crystal's. It's taken from its middle cations' bonded anions alone, as the film is too thin or too rearranged for their whole cages."}, {"member": "Hf0.5Zr0.5O2", "note": "A film that we count as having left this phase is 0.13 J/m² lower in r²SCAN+rVV10. Its faces have over 11 μC/cm² of uncancelled charge. Any faces with which it leaves its phase are passed over, so its faces needn't be those that it has at other thicknesses. Its polar shift is only rough, and can be off by up to 40% of the crystal's. It's taken from its middle cations' bonded anions alone, as the film is too thin or too rearranged for their whole cages."}]}]}